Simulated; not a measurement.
{"formula": "CsK2Ga9", "space_group": "I-4m2", "property": "spin–orbit splittings at the band edges", "method": {"name": "r²SCAN with spin–orbit coupling", "program": "dft", "known_error": "In our tests on 11 semiconductors with no atom heavier than tellurium, r²SCAN's split-off energies were typically 5% under the measured ones (in Carrier and Wei, arXiv:cond-mat/0403409), while its gaps are usually too narrow, and its spin splittings have had only one test against measurement (Sakano et al., arXiv:1205.3005)."}, "notes": ["The bands, and so the gap, were made self-consistent with spin–orbit coupling, with no atom moved.", "Coordinates of k are in the reciprocal axes of the conventional cell."], "caution": "The crystal's structure or ground state is in some doubt; see the notes after the results.", "structure": {"cell": {"a": 6.239, "c": 15.131}, "sites": [["Cs", "2a", 0, 0, 0], ["K", "4f", 0, 0.5, 0.1271], ["Ga", "2b", 0, 0, 0.5], ["Ga", "8i", 0.2064, 0, 0.2239], ["Ga", "8i", 0.3047, 0, 0.39]], "relaxed_in": "r²SCAN", "starting_structure": "a calculated one from the Open Quantum Materials Database"}, "values": {"r²SCAN_gap_without_the_coupling_eV": 0.27, "r²SCAN_gap_with_the_coupling_eV": 0.25, "valence_top_at": "near k = (0.39, 0.12, 0.99)", "conduction_bottom_at": "near k = (0.5, 0.5, 0.04)", "valence_spin_splitting_meV": 23, "conduction_spin_splitting_meV": 7, "conduction_spin_splitting_coefficient_α_eV_Å": 0.21}, "ground_state": {"method": "r²SCAN", "program": "dft", "energy_above_hull_meV_per_atom": 10, "magnetic_order": "none"}, "notes_on_the_results": {"notes": ["Without the coupling, neither edge is a threefold level that lies clear of the other bands, so no split-off energy is given.", "Spins at the valence edge: the band's two branches lie 23 meV apart. The edge is a valley away from the k-points at which time reversal makes them meet, so it has no linear coefficient. Of such points the band comes nearest to the edge at the zone-boundary point k = (0.5, 0, 0.5), 362 meV lower, near which its branches part by 2αk, with α of 0.14 eV Å roughly along [1 0 −1] and next to nothing across it.", "Spins at the conduction edge: the band's two branches lie 7.2 meV apart. The edge lies 0.017 Å⁻¹ from the zone-boundary point k = (0.5, 0.5, 0), where time reversal makes them meet, and under 1 meV lower than the band there. Near that point they part by 2αk, with a linear coefficient α of 0.21 eV Å along [0 0 1] and next to nothing across it. The spins keep mostly to one axis, along [0 0 1]. Their component along it makes up 98% of their squared length, with each direction of k weighted by its splitting squared. Rashba's pattern makes up 0% of the spins' squared length, with the same weights.", "The remaining notes are on the crystal's structure and ground state.", "In r²SCAN, a gap as narrow as this crystal's is often half the real one, or less."]}, "run_times": {"this_property": ["r²SCAN+SOC single point with band energies (12 atoms, 75 k-points, with a search for the band edges over many further k-points): 56 s on 16 vCPUs (Intel Xeon)."]}}